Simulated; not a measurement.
{"material": "α-In₂Se₃-type In₂S₃ (fourfold side up) on α-In₂Se₃-type In₂S₃ (fourfold side down), antiparallel, under a vertical pressure of 1 GPa", "series": ["α-In₂Se₃-type In₂S₃ (fourfold side up) on α-In₂Se₃-type In₂S₃ (fourfold side down), antiparallel: the vertical pressure changes"], "method": "Plane-wave PAW DFT in VASP, with static nuclei and a dipole correction, for a free-standing stack. It's relaxed in r²SCAN+rVV10 at 380 eV and 12×12 k-points, and again in each of rev-vdW-DF2, optB86b-vdW and LDA, on that method's own lattice. The lattice is the lone layer's. HSE06-D3(BJ) gives single points on the r²SCAN+rVV10 structures, at 350 eV and 6×6 k-points. Levels are generalised Kohn–Sham ones, on the mesh and the lines of symmetry, or for HSE06 on its mesh and at the main method's edges and valleys. Spin–orbit coupling is left out unless it's named, and starts with spin were tried in r²SCAN+rVV10. Each layer's type of structure is assumed, and it may never have been made in that form. The whole upper layer is shifted along the cell's long diagonal, and at each shift only its mean place in the plane is held. Each stacking keeps its symmetry, which in the hollows is threefold. Barriers and stresses are read from a Fourier series through those energies and slopes. The pressure is a constant force on the outermost atoms, whose work the energies include. Real bilayers switch by moving their walls, so the barrier gives no coercive field. The FFT grids are set by hand, so that compared runs share them, and VASP warns wherever one is under its accurate size.", "definitions": "In the eclipsed stacking the facing anions lie over each other, and the hollow ones are a third and two thirds of the cell's long diagonal from it. A stacking's letters are its planes' sites from the bottom, with capitals for the anions and a space between layers. Two layers are parallel if the sites run the same way from the first plane of each to its second. The binding energy is against the layers alone on the same lattice, per area of one interface, and a spacing is between the facing planes of atoms. The potential's step is the electrostatic potential in the vacuum above less that below, and so is positive where the dipole points up. An electron's vacuum level is that much higher below than above. The polarisation is the dipole per area, which is ε₀ times the step. The moved electrons are those that cross the middle of a gap as the layers are put together.", "known_errors": ["Against measurements, r²SCAN+rVV10's mean absolute error, as a share of their mean, is 16% for the steps of BN's and four dichalcogenides' parallel stacks of 2 to 6 layers (chiefly Wang et al., arXiv:2108.07659, and Cao et al., arXiv:2407.20303; 14 values, mostly too low; 18% in changes between like cases, with 13 of 16 the right way; mark met); 2.8% for a BN bilayer's steps up to 1.7 GPa (arXiv:2609.30491; 5 values, mostly too high; 13% in changes between like cases, with 10 of 10 the right way; mark met); 6% for the splittings at K between the layers of WSe₂ (2 values; 36% in changes between like cases, with 1 of 1 the right way; mark met); 7% for bilayers' shear modes (10 values, mostly too low; 29% in changes between like cases, with 4 of 4 the right way; mark met); 6% for their breathing modes (7 values, mostly too low; 48% in changes between like cases, with 5 of 5 the right way; mark met); 51% for a shear wall's width in WS₂ (Weston et al., arXiv:1911.12664, who don't define it; 1 value, too high; mark missed); 0.3% for hexagonal layers' lattice constants, against their bulk crystals' (11 values, mostly too high; 2.2% in changes between like cases, with 53 of 53 the right way; mark met); 1.6% for the distances between layers' middles, against their bulk crystals' (13 values, mostly too high; 3.4% in changes between like cases, with 67 of 67 the right way; mark met). The marks are our own, and were set beforehand.", "Barriers and binding energies weren't checked against measurements. In an early sample of these bilayers, the bridge's energy differs from the RPA's by 6% (40 cases, and 30% at worst) in r²SCAN+rVV10, and by 77% (40 cases, mostly above, and 124% at worst) in HSE06-D3(BJ). Neither the RPA nor HSE06-D3(BJ) has its own spacings, on which that energy depends steeply.", "The LDA has no long-range dispersion. Its binding energies in an early sample of bilayers differ from r²SCAN+rVV10's by 34% (144 cases, mostly below, and 50% at worst).", "In an early sample, Quantum ESPRESSO differs from VASP by 7% (47 cases, mostly below, and at worst −9.9 against +1.9 mV) in the step, and 11% (56 cases, mostly below, and 18% at worst) in the bridge's energy. Each such percentage is the sum of the differences' sizes over the sum of the values'. A later case can differ by more than the sample's worst.", "A Janus layer's own step differs between the codes through Quantum ESPRESSO's potentials, which were made for PBE. In one MoSSe layer its step is 11% under VASP's with PseudoDojo's and 5% over with SG15's, while harder potentials move VASP's by under 2%.", "Band edges and gaps weren't checked against measurements. These methods' gaps, HSE06's included, are usually under a free layer's quasiparticle gap.", "Sliding needn't be the easiest way out of a hollow, since a layer of this type can also change into its β form. "], "doubts": ["Some of these results are doubtful; see the notes after them."], "layers_from_the_bottom": [{"layer": "α-In₂Se₃-type In₂S₃ (fourfold side down)", "structure": "of α-In₂Se₃'s type", "r²SCAN+rVV10": {"own_lattice_constant_A": 3.868, "strain_percent": 0.0, "size_of_its_own_step_V": 1.64}}, {"layer": "α-In₂Se₃-type In₂S₃ (fourfold side up)", "structure": "of α-In₂Se₃'s type", "r²SCAN+rVV10": {"own_lattice_constant_A": 3.868, "strain_percent": 0.0, "size_of_its_own_step_V": 1.64}}], "symmetry": "The two hollow stackings are each other's mirror images, with the same energy and opposite dipoles. So only the first is listed, and the bridge and the eclipsed stacking have no vertical dipole.", "lattice_constant_A": {"r²SCAN+rVV10": 3.868, "rev-vdW-DF2": 3.891, "optB86b-vdW": 3.882, "LDA": 3.824}, "stackings": {"first hollow": {"sites": "AbBcA BaCcB", "spacing_A": {"r²SCAN+rVV10": 2.827, "rev-vdW-DF2": 2.741, "optB86b-vdW": 2.744, "LDA": 2.625}, "potential's_step_mV": {"r²SCAN+rVV10": -0.6, "rev-vdW-DF2": 15.6, "optB86b-vdW": 13.9, "LDA": 24.4, "HSE06-D3(BJ)": -8.9}, "upward_force_left_on_the_upper_layer_eV_per_A_per_cell": {"HSE06-D3(BJ)": -0.094}, "electrons_moved_up_1e12_per_cm2": {"r²SCAN+rVV10": [-0.49]}, "rise_of_the_mean_potential_at_the_atoms_between_the_layers_mV": {"r²SCAN+rVV10": -1.1, "rev-vdW-DF2": 15.3, "rev-vdW-DF2 with spin–orbit coupling": 15.4, "optB86b-vdW": 13.6, "LDA": 24.2, "HSE06": -9.8}, "shear_mode_of_rigid_layers_per_cm": {"r²SCAN+rVV10": 18.6, "rev-vdW-DF2": 18.8, "optB86b-vdW": 18.8, "LDA": 19.9}, "breathing_mode_of_rigid_layers_per_cm": {"r²SCAN+rVV10": 32.1, "rev-vdW-DF2": 31.8, "optB86b-vdW": 31.9, "LDA": 33.4}, "gap_eV": {"r²SCAN+rVV10": 1.338, "rev-vdW-DF2": 0.793, "rev-vdW-DF2 with spin–orbit coupling": 0.79, "optB86b-vdW": 0.846, "LDA": 0.764, "HSE06": 1.823}, "valence_and_conduction_edges_against_the_vacuum_above_eV": {"r²SCAN+rVV10": [-5.563, -4.225], "rev-vdW-DF2": [-5.529, -4.735], "rev-vdW-DF2 with spin–orbit coupling": [-5.524, -4.734], "optB86b-vdW": [-5.495, -4.649], "LDA": [-5.36, -4.595], "HSE06": [-5.871, -4.048]}, "their_places": {"r²SCAN+rVV10": ["0.39 of the way from Γ to K, with 50% and 50% on the layers from the bottom", "Γ, with 52% and 48% on the layers from the bottom"], "rev-vdW-DF2 with spin–orbit coupling": ["0.41 of the way from Γ to K, with 50% and 50% on the layers from the bottom", "Γ, with 50% and 50% on the layers from the bottom"], "HSE06": ["0.39 of the way from Γ to K, with 50% and 50% on the layers from the bottom", "Γ, with 53% and 47% on the layers from the bottom"]}}, "bridge": {"sites": "midway between the hollows", "energy_over_the_first_hollow_meV_per_cell": {"r²SCAN+rVV10": 32.5, "LDA": 34.66, "HSE06-D3(BJ)": 42.16}, "spacing_A": {"r²SCAN+rVV10": 2.959, "LDA": 2.764}, "upward_force_left_on_the_upper_layer_eV_per_A_per_cell": {"HSE06-D3(BJ)": -0.09}}, "eclipsed": {"sites": "AbBcA AcBbA", "energy_over_the_first_hollow_meV_per_cell": {"r²SCAN+rVV10": 155.94, "optB86b-vdW": 164.01, "LDA": 152.42, "HSE06-D3(BJ)": 200.82}, "spacing_A": {"r²SCAN+rVV10": 3.568, "rev-vdW-DF2": 3.505, "optB86b-vdW": 3.499, "LDA": 3.435}, "upward_force_left_on_the_upper_layer_eV_per_A_per_cell": {"HSE06-D3(BJ)": -0.086}}}, "sliding_between_the_hollows": {"change_in_the_step_from_the_first_to_the_second_mV": {"r²SCAN+rVV10": 1.2, "rev-vdW-DF2": -31.1, "optB86b-vdW": -27.9, "LDA": -48.8, "HSE06-D3(BJ)": 17.8}, "half_the_change_in_polarisation_pC_per_m": {"r²SCAN+rVV10": 0.005, "rev-vdW-DF2": 0.138, "optB86b-vdW": 0.123, "LDA": 0.216, "HSE06-D3(BJ)": 0.079}, "methods_agree_on_that_change's_sign": "no", "barrier_from_the_lower_hollow_meV_per_cell": {"r²SCAN+rVV10": 32.5, "LDA": 34.66}, "barrier_from_the_lower_hollow_meV_per_A2": {"r²SCAN+rVV10": 2.509, "LDA": 2.736}, "largest_shear_stress_out_of_the_lower_hollow_MPa": {"r²SCAN+rVV10": 579.0, "LDA": 617.0}}, "lone_wall_between_opposite_domains": {"model": "These are worked out from each method's sliding curve and the layer's stiffness, by the continuum Frenkel–Kontorova model of two flat sheets that share the strain, and not from a cell with a wall in it. A shear wall runs along the slip, and a tensile one across it. The width is the slip over its steepest gradient.", "layer's_C11_and_C12_N_per_m": {"r²SCAN+rVV10": [87.1, 32.7], "rev-vdW-DF2": [78.2, 28.0], "LDA": [82.9, 33.3]}, "shear_wall's_energy_eV_per_nm": {"r²SCAN+rVV10": 0.901, "rev-vdW-DF2": 0.875, "LDA": 0.901}, "shear_wall's_width_nm": {"r²SCAN+rVV10": 2.9, "rev-vdW-DF2": 2.76, "LDA": 2.63}, "tensile_wall's_energy_eV_per_nm": {"r²SCAN+rVV10": 1.612, "rev-vdW-DF2": 1.544, "LDA": 1.648}, "tensile_wall's_width_nm": {"r²SCAN+rVV10": 5.2, "rev-vdW-DF2": 4.87, "LDA": 4.8}}, "r²SCAN+rVV10_along_the_long_diagonal": {"shift_from_the_eclipsed_stacking_A": [0.0, 2.233, 2.791, 3.349], "energy_meV_per_cell": [155.94, 0.0, 14.99, 32.5], "spacing_A": [3.568, 2.827, 2.871, 2.959], "potential's_step_mV": [0.0, -0.6, 18.3, 0.0]}, "r²SCAN+rVV10_structure_in_the_first_hollow": {"cell_A": [[3.3495, -1.9338, 0.0], [3.3495, 1.9338, 0.0], [0.0, 0.0, 30.0]], "fractional_positions": {"S": "0.0000 0.0000 0.2421; 0.3333 0.3333 0.3592; 0.0000 0.0000 0.4529; 0.3333 0.3333 0.5471; 0.6667 0.6667 0.6408; 0.3333 0.3333 0.7579", "In": "0.3333 0.3333 0.2799; 0.6667 0.6667 0.4131; 0.0000 0.0000 0.5869; 0.6667 0.6667 0.7201"}}, "notes_on_the_results": {"doubts": ["A layer's own planes slip into another stacking at these shifts from the eclipsed one, with these energies a cell over the first hollow: in r²SCAN+rVV10 at 1.1 Å (−53 meV); in rev-vdW-DF2 at 1.1 Å (−59 meV); in optB86b-vdW at 1.1 Å (−75 meV); in LDA at 1.1 Å (−75 meV). Holding its mean place shears it, which can set that off. Those points are left out below, and where one lies between the hollows no barrier, stress or wall is given. In the hollows the layers may keep their form only by symmetry.", "In optB86b-vdW a layer's own planes begin to slip between the hollows, and may give way between the sampled shifts, so no barrier, stress or wall is given."]}, "run_times": ["r²SCAN+rVV10 relaxation in VASP, 3 runs (5 atoms): 184 to 215 s each on 8 vCPUs (AMD EPYC).", "r²SCAN+rVV10 relaxation in VASP, 11 runs (5 to 10 atoms): 323 to 2,463 s each on 16 vCPUs (AMD EPYC, Intel Xeon).", "r²SCAN+rVV10 single point and bands in VASP (10 atoms): 345 s on 16 vCPUs (AMD EPYC).", "r²SCAN+rVV10 single points in VASP (10 atoms): 745 s on 16 vCPUs (Intel Xeon).", "rev-vdW-DF2 relaxation in VASP, 6 runs (5 to 10 atoms): 113 to 471 s each on 8 vCPUs (AMD EPYC, Intel Xeon).", "rev-vdW-DF2 relaxation in VASP, 4 runs (10 atoms): 621 to 1,928 s each on 16 vCPUs (AMD EPYC, Intel Xeon).", "rev-vdW-DF2 single point and bands in VASP (10 atoms): 129 s on 16 vCPUs (AMD EPYC).", "rev-vdW-DF2 single point and bands with spin–orbit coupling in VASP (10 atoms): 316 s on 32 vCPUs (AMD EPYC).", "rev-vdW-DF2 single points in VASP (10 atoms): 806 s on 8 vCPUs (AMD EPYC).", "optB86b-vdW relaxation in VASP, 6 runs (5 to 10 atoms): 209 to 471 s each on 8 vCPUs (AMD EPYC, Intel Xeon).", "optB86b-vdW relaxation in VASP, 4 runs (10 atoms): 446 to 1,851 s each on 16 vCPUs (AMD EPYC, Intel Xeon).", "optB86b-vdW single point and bands in VASP (10 atoms): 92 s on 16 vCPUs (Intel Xeon).", "optB86b-vdW single points in VASP (10 atoms): 673 s on 8 vCPUs (AMD EPYC).", "LDA relaxation in VASP, 6 runs (5 to 10 atoms): 53 to 431 s each on 8 vCPUs (AMD EPYC, Intel Xeon).", "LDA relaxation in VASP, 4 runs (10 atoms): 615 to 1,874 s each on 16 vCPUs (AMD EPYC).", "LDA single point and bands in VASP (10 atoms): 83 s on 16 vCPUs (Intel Xeon).", "LDA single points in VASP (10 atoms): 380 s on 8 vCPUs (Intel Xeon).", "HSE06-D3(BJ) single point in VASP, 3 runs (10 atoms): 1,432 to 2,134 s each on 32 vCPUs (AMD EPYC, Intel Xeon).", "r²SCAN+rVV10 single points with spin in VASP (10 atoms): 1,136 s on 16 vCPUs (AMD EPYC).", "r²SCAN+rVV10 single points of the layers, together and alone, in VASP (10 atoms): 311 s on 16 vCPUs (AMD EPYC)."]}